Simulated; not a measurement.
{"formula": "LaScGa", "space_group": "Pnma", "property": "relaxed structure and formation energy", "method": {"name": "r²SCAN", "program": "our DFT code", "known_error": "On alloys and other crystals with few anions or none in our tests, it missed measured formation enthalpies by 0.05 eV per atom and volumes by 1.5% on average. Its competing phases and elements may have used any of our builds. Put on one zero, their energies agreed within 0.13 meV per atom in nine of ten, but about one magnetic run in fifty ended in another state."}, "notes": ["A learned potential took the relaxation's first steps, and DFT finished it. No distortion of lower symmetry was looked for, except any that an order of spins or orbitals brings, so the crystal may be unstable against one.", "The hull is built from a list of measured and predicted phases of these elements, in the same method. Most of those were relaxed by a learned potential and then loosely by DFT, which in a few left the potential's cell as it was.", "In our tests the cohesive energies of 22 transition metals missed by 0.4 eV per atom on average, and a compound carries its elements' errors in proportion.", "The states at the Fermi level are averaged over about 0.1 eV.", "The formation energy is relative to double hcp La, hcp Sc (ferromagnetic in r²SCAN, unlike the real metal; the moments lower that metal by about 40 meV per Sc atom) and α-Ga."], "caution": "Some of these results are doubtful; see the notes after them.", "values": {"formation_energy_eV_per_atom": -0.542, "energy_above_hull_meV_per_atom": 0, "cohesive_energy_eV_per_atom": 4.14, "band_gap_eV": 0.0, "states_at_fermi_level_per_eV_per_atom": 0.14, "unenhanced_sommerfeld_coefficient_mJ_per_K2_per_mol_of_atoms": 0.32, "density_g_per_cm3": 5.37, "volume_Å3_per_atom": 26.13, "magnetic_order": "antiferromagnetic", "kind_of_order_is_decided_in_this_method": true, "net_moment_μB_per_formula_unit": 0.0, "dimensions_of_bonding": 3, "is_polar": false, "nearest_neighbours_Å": {"Sc–Ga": 2.84, "La–Ga": 3.23}, "neighbours": {"La": "5 Ga (1 at 3.23, 2 at 3.32 and 2 at 3.47 Å), 6 Sc at 3.46 to 3.67 Å and 2 La at 3.62 Å", "Sc": "4 Ga (3 at 2.84 and 1 at 2.90 Å), 6 La at 3.46 to 3.67 Å and 2 Sc at 3.48 Å [distorted cuboctahedron]", "Ga": "4 Sc (3 at 2.84 and 1 at 2.90 Å) and 5 La (1 at 3.23, 2 at 3.32 and 2 at 3.47 Å)"}, "lowest_mixture_of_other_formulas": [{"formula": "Sc3Ga2", "space_group": "I4/mcm", "share_of_atoms": 0.556, "formation_energy_eV_per_atom": -0.643, "structure_is_from": "the Materials Project"}, {"formula": "La3Ga", "space_group": "P2_1/c", "share_of_atoms": 0.444, "formation_energy_eV_per_atom": -0.38, "structure_is_from": "our own calculations"}], "energy_above_that_mixture_meV_per_atom": -16}, "structure": {"cell": {"a": 8.091, "b": 4.644, "c": 8.345}, "sites": [["La", "4c", 0.0196, 0.25, 0.1655], ["Sc", "4c", 0.1426, 0.25, 0.5705], ["Ga", "4c", 0.2948, 0.25, 0.8849]], "relaxed_in": "r²SCAN", "before_relaxation": {"source": "a guess, made by putting other elements into another crystal's structure, and relaxing or resizing it with learned potentials", "space_group": "Pnma", "cell": {"a": 8.107, "b": 4.694, "c": 8.193}, "sites": [["La", "4c", 0.0213, 0.25, 0.1708], ["Sc", "4c", 0.1431, 0.25, 0.5757], ["Ga", "4c", 0.292, 0.25, 0.8936]]}}, "repeats": [{"of": "relaxation and ground state", "report": ["VASP relaxed LaScGa again in r²SCAN, from our DFT code's structure and magnetic order, with VASP's own PAW files and energies of the elements. Our DFT code's values are in brackets.", "It has space group Pnma, with a = 8.089 Å (8.091 Å), b = 4.644 Å (4.644 Å), c = 8.344 Å (8.345 Å), and no atom shifted by more than 0.003 Å within the cell.", "Formation energy: −0.544 eV per atom (−0.542).", "Volume: 26.12 Å³ per atom (26.13).", "Gap: 0.00 eV (0.00).", "Largest site moment: 0.10 μB (0.10).", "The repeat started only from the ground state's magnetic order, so it doesn't test which order is lowest."], "run_times": {"this_calculation": ["The learned potential PET-OMat, finite-difference Hessian to precondition DFT's relaxation (12 atoms): 12 s on 4 vCPUs (AMD EPYC)."]}}], "notes_on_the_results": {"notes": ["Another structure of this formula, one from Alexandria in space group P4/nmm, lies 1 meV per atom below the crystal, which counts as a tie, and its volume is about 2% larger.", "The relaxed crystal is itself among the listed phases, one built by analogy with a form of LaPtGa.", "DFT often gives a metal weak moments that the real one lacks, so this one's may not be real.", "It has no gap, as the valence and conduction bands overlap, by at least 0.25 eV."]}, "run_times": {"relaxation_and_ground_state": ["The learned potential PET-MAD, first guess at the structure, which DFT may not use (12 atoms): 8 s on 4 vCPUs (AMD EPYC).", "Our DFT code, r²SCAN single point, 2 runs (12 atoms): 18 s (160 k-points, light settings) and 32 s (45 k-points, spin-polarised) on 4 vCPUs (AMD EPYC).", "Our DFT code, r²SCAN single point, 56 runs (spin-polarised): from 19 s to 2.0 min (both of those: 12 atoms, 160 k-points, light settings) on 16 vCPUs (AMD EPYC), summing to 44 min.", "Our DFT code, r²SCAN relaxation, 2 runs (12 atoms, 128 k-points, spin-polarised, 6 steps): 52 to 60 s each on 16 vCPUs (AMD EPYC).", "Our DFT code, r²SCAN single point with band energies, 3 runs (12 atoms, 270 k-points, spin-polarised): from 55 s (bands at 11 k-points) to 84 s (bands at 145 k-points) on 16 vCPUs (AMD EPYC), summing to 3.4 min.", "Together these used 13 vCPU-hours."]}}